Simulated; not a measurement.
{"formula": "YVGe3", "space_group": "P6_3/mmc", "property": "orbital make-up of the electronic states", "method": {"name": "r²SCAN, with Löwdin's projections of the states", "program": "our DFT code", "known_error": "In our tests on 61 crystals, our DFT code and VASP agreed within 0.05 eV on a centre and 1 point on a share nine times in ten, but another choice of orbitals often changes a share by 10 to 60% of itself, and typically moves a centre by 0.1 eV, or by 0.3 for an early metal's d and 0.7 for a metal's p."}, "notes": ["Our DFT code projects the states on free atoms' orbitals, made orthogonal by Löwdin's method, and our own script averages over energy, so counts and shares are approximate.", "A shell's centre is the mean energy of the middle 80% of its filled states, over all its element's atoms, and its marks are the means around their 10% and 90% points. Its count includes its share of the bonds, so a formally empty shell has one too.", "Energies are from the Fermi level, and states are counted down to −17 eV. A shell may have gaps between its marks, so its centre is a mean and needn't be a level. Weight in a distant band can pull a mark far out, and the centre too.", "Densities of states are of both spins, and are converged to about 5%, except beside narrow peaks and in dips. Those at the Fermi level are averaged over about 0.1 eV, so beside a steep edge they take in its tail.", "The rest of the states lies in shells that aren't named, such as most elements' outer s, or in no orbital, as between the atoms. Most metals' empty p shells aren't projected on, so their neighbours' counts and shares take in part of that weight.", "The d shell of Y is wide enough to take in part of the neighbours' states, so its weight in the filled states and at the Fermi level can be too high.", "The remaining notes are on the crystal's structure and ground state.", "r²SCAN can give a metal moments that are too large, or that the real one lacks, and can choose the wrong order."], "structure": {"cell": {"a": 6.153, "c": 5.648}, "sites": [["Y", "2c", "1/3", "2/3", 0.25], ["V", "2a", 0, 0, 0], ["Ge", "6h", 0.8026, 0.6052, 0.25]], "relaxed_in": "r²SCAN", "starting_structure": "a calculated one from the Alexandria database"}, "values": {"filled_shells": {"Y 4d": {"electrons_per_atom": 2.1, "centre_eV": -3.38, "lower_mark_eV": -8.9, "upper_mark_eV": -0.9}, "V 3d": {"electrons_per_atom": 4.1, "centre_eV": -1.71, "lower_mark_eV": -4.6, "upper_mark_eV": -0.3}, "Ge 4s": {"electrons_per_atom": 1.4, "centre_eV": -8.98, "lower_mark_eV": -11.8, "upper_mark_eV": -5.1}, "Ge 4p": {"electrons_per_atom": 2.9, "centre_eV": -3.39, "lower_mark_eV": -7.9, "upper_mark_eV": -1.1}}, "states_at_the_fermi_level_per_eV_per_atom": 0.16, "mean_states_per_eV_per_atom_in_ranges_from_the_fermi_level": {"−1.5 to 0 eV": 0.57, "−0.3 to 0 eV": 0.49, "0 to 0.3 eV": 0.078, "0 to 1.5 eV": 0.45}, "shares_at_the_fermi_level_percent": {"V 3d": 64, "Ge 4p": 23, "Y 4d": 9, "Ge 4s": 1, "the rest": 3}, "states_at_the_fermi_level_per_eV_per_atom_of_its_element": {"Y 4d": 0.069, "V 3d": 0.52, "Ge 4s": 0.002, "Ge 4p": 0.062}}, "ground_state": {"method": "r²SCAN", "program": "our DFT code", "energy_above_hull_meV_per_atom": 31, "magnetic_order": "antiferromagnetic"}, "notes_on_the_results": {"notes": ["Within 1.5 eV of the Fermi level the density of states, per eV and atom and averaged over about 0.1 eV, is highest (0.93) at the upper end of that range. Within 1.5 eV of the Fermi level it is lowest (0.075) at +0.20 eV."]}, "run_times": {"this_property": ["Our DFT code, r²SCAN single point with density of states (10 atoms, 7×7×7 k-mesh, 2,028-point k-mesh for the density of states, spin-polarised): 38 s on 16 vCPUs (AMD EPYC)."]}}